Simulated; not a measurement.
{"formula": "ScMgTi", "space_group": "P4/nmm", "property": "orbital make-up of the electronic states", "method": {"name": "r²SCAN, with Löwdin's projections of the states", "program": "our DFT code", "known_error": "In our tests on 61 crystals, our DFT code and VASP agreed within 0.05 eV on a centre and 1 point on a share nine times in ten, but another choice of orbitals often changes a share by 10 to 60% of itself, and typically moves a centre by 0.1 eV, or by 0.3 for an early metal's d and 0.7 for a metal's p."}, "notes": ["Our DFT code projects the states on free atoms' orbitals, made orthogonal by Löwdin's method, and our own script averages over energy, so counts and shares are approximate.", "A shell's centre is the mean energy of the middle 80% of its filled states, over all its element's atoms, and its marks are the means around their 10% and 90% points. Its count includes its share of the bonds, so a formally empty shell has one too.", "Energies are from the Fermi level, and states are counted down to −17 eV. A shell may have gaps between its marks, so its centre is a mean and needn't be a level. Weight in a distant band can pull a mark far out, and the centre too.", "Densities of states are of both spins, and are converged to about 5%, except beside narrow peaks and in dips. Those at the Fermi level are averaged over about 0.1 eV, so beside a steep edge they take in its tail.", "The rest of the states lies in shells that aren't named, such as most elements' outer s, or in no orbital, as between the atoms. Most metals' empty p shells aren't projected on, so their neighbours' counts and shares take in part of that weight.", "The d shell of Sc is wide enough to take in part of the neighbours' states, so its weight in the filled states and at the Fermi level can be too high.", "The remaining notes are on the crystal's structure and ground state.", "r²SCAN can give a metal moments that are too large, or that the real one lacks, and can choose the wrong order."], "caution": "The crystal's structure or ground state is in some doubt; see the notes after the results.", "values": {"filled_shells": {"Sc 3d": {"electrons_per_atom": 2.0, "centre_eV": -1.04, "lower_mark_eV": -2.4, "upper_mark_eV": -0.2}, "Ti 3d": {"electrons_per_atom": 2.9, "centre_eV": -1.12, "lower_mark_eV": -2.1, "upper_mark_eV": -0.3}}, "states_at_the_fermi_level_per_eV_per_atom": 0.77, "mean_states_per_eV_per_atom_in_ranges_from_the_fermi_level": {"−1.5 to 0 eV": 1.06, "−0.3 to 0 eV": 0.83, "0 to 0.3 eV": 0.99, "0 to 1.5 eV": 1.19}, "shares_at_the_fermi_level_percent": {"Ti 3d": 41, "Sc 3d": 39, "the rest": 20}, "states_at_the_fermi_level_per_eV_per_atom_of_its_element": {"Sc 3d": 0.91, "Ti 3d": 0.96}}, "structure": {"origin_choice": 2, "cell": {"a": 3.158, "c": 12.915}, "sites": [["Sc", "2c", 0.25, 0.25, 0.2324], ["Mg", "2c", 0.25, 0.25, 0.5847], ["Ti", "2c", 0.25, 0.25, 0.9275]], "relaxed_in": "r²SCAN", "starting_structure": "a calculated one from the Alexandria database"}, "ground_state": {"method": "r²SCAN", "program": "our DFT code", "energy_above_hull_meV_per_atom": 54, "magnetic_order": "antiferromagnetic"}, "notes_on_the_results": {"notes": ["Within 1.5 eV of the Fermi level the density of states, per eV and atom and averaged over about 0.1 eV, is highest (1.85) at +1.35 eV. Within 1.5 eV of the Fermi level it is lowest (0.71) at −0.30 eV.", "The remaining notes are on the crystal's structure and ground state.", "In its magnetic order, a distortion strains the crystal by up to 0.8%, which is averaged out in the structure that is given."]}, "run_times": {"this_property": ["Our DFT code, r²SCAN single point with density of states (12 atoms, 192 k-points, 1,125-point k-mesh for the density of states, spin-polarised): 40 s on 16 vCPUs (AMD EPYC)."]}}